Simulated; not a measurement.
{"formula": "MnIn(BF4)F2", "space_group": "C2", "property": "band gap", "method": {"name": "HSE06, without phonons or spin–orbit coupling", "program": "dft", "known_error": "We have no test on such salts of divalent manganese, and in our tests on ten ionic halides without moments, to which it gave 4 to 6 eV, HSE06 was 1.1 to 2.6 eV narrower than the measured band gap."}, "notes": ["The least direct gap is taken within one spin.", "HSE06's band edges were sought on its k-mesh, at points where the ground state's bands lie at or near their edges, and where its own levels pointed to a narrower gap. So a place that symmetry doesn't fix is usually taken from those bands, and is only rough.", "Excitations within a partly filled d shell can absorb light far below this gap.", "HSE06 with spin–orbit coupling isn't set up here for magnets.", "Spin–orbit coupling, which is left out, may change this gap.", "Coordinates of k are in the reciprocal axes of the conventional cell.", "The remaining notes are on the crystal's structure and ground state.", "r²SCAN+U can choose the wrong magnetic order, or give one to a crystal that really has none."], "caution": "The crystal's structure or ground state is in some doubt; see the notes after the results.", "structure": {"cell": {"a": 5.193, "b": 9.758, "c": 6.492, "beta": 103.93}, "sites": [["Mn", "2a", 0, 0, 0], ["In", "2b", 0, 0.6518, 0.5], ["B", "2a", 0, 0.3004, 0], ["F", "4c", 0.1141, 0.214, 0.8731], ["F", "4c", 0.1992, 0.3829, 0.1244], ["F", "4c", 0.2428, 0.4958, 0.7261]], "relaxed_in": "r²SCAN+U (U = 1.7 eV on Mn)", "starting_structure": "a calculated one from the Alexandria database"}, "values": {"band_gap_eV": 4.34, "gap_type": "between opposite spins", "valence_top_at": "near k = (0.33, 1, −0.33)", "conduction_bottom_at": "zone-boundary point k = (0, 0, 0.5)", "least_direct_gap_eV": 4.71, "least_direct_gap_at": "zone-boundary point k = (0.5, 0.5, −0.5)", "band_gap_with_spin_orbit_eV": null, "sizes_of_the_largest_moments_within_atomic_spheres_μB": {"Mn": 4.07}}, "ground_state": {"method": "r²SCAN+U", "program": "dft", "energy_above_hull_meV_per_atom": 120, "band_gap_eV": 3.67, "magnetic_order": "ferromagnetic", "kind_of_order_is_decided_in_this_method": false}, "notes_on_the_results": {"notes": ["The valence top is in the majority spin, and the conduction bottom in the other.", "The remaining notes are on the crystal's structure and ground state.", "The magnetic order is undecided, since the lowest states are too close to rank with confidence.", "The gap depends on the order: in r²SCAN+U and on the same k-points, another state, with opposed spins and no net moment, has a gap that is 0.08 eV wider."]}, "run_times": {"this_property": ["HSE06 single point with band energies (9 atoms, 36 k-points, bands at 3 k-points, spin-polarised): 29 s on 16 vCPUs (AMD EPYC)."]}}